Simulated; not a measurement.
{"formula": "C14H12F2O8Zn", "space_group": "C2/c", "property": "relaxed structure and formation energy", "method": {"name": "r²SCAN+rVV10", "program": "dft", "known_error": "On molecular and organic crystals with hydrogen in our tests, none with a Hubbard U, it put 14 formation energies 0.1 eV per atom below their measured enthalpies, and made volumes 5% too small, on average. Its competing phases and elements may have used any of our builds. Put on one zero, their energies agreed within 0.13 meV per atom in nine of ten, but about one magnetic run in fifty ended in another state."}, "notes": ["The hull is built from a list of measured and predicted phases of these elements, in the same method. Most of those were relaxed by a learned potential and then loosely by DFT, which in a few left the potential's cell as it was.", "The formation energy leaves out zero-point energy, which matters with so much hydrogen.", "The cohesive energy is relative to free atoms, and not to free molecules.", "An organic compound can lie far above the hull and still keep, since its bonds change only over high barriers.", "The groups are judged by their atoms' distances, and leave out bonds to metals.", "A label such as H1 counts that element's sites, in the structure's order.", "The formation energy is relative to hcp Zn, H₂ molecules, graphite, O₂ molecules and F₂ molecules.", "Our list of phases has no other structure of this formula, so none was compared.", "In a crystal of molecules, the gap in r²SCAN+rVV10 was typically 35 to 45% narrower than by G₀W₀ in our tests."], "values": {"formation_energy_eV_per_atom": -0.652, "energy_above_hull_meV_per_atom": 197, "cohesive_energy_eV_per_atom": 5.04, "band_gap_eV": 3.19, "gap_is_direct": false, "least_direct_gap_eV": 3.22, "density_g_per_cm3": 1.99, "volume_Å3_per_atom": 9.29, "magnetic_order": "none", "covalent_groups_of_non_metals_per_formula_unit": {"C7H4FO3": 2, "H2O": 2}, "dimensions_of_bonding": 0, "is_polar": false, "nearest_neighbours_Å": {"H–O": 0.98, "H–C": 1.08, "C–O": 1.25, "C–F": 1.36, "C–C": 1.37, "Zn–O": 1.96}, "neighbours": {"Zn": "6 O (2 at 1.96, 2 at 1.97 and 2 at 2.74 Å)", "H1, H4 and H6": "1 C at 1.08 Å", "H2, H3 and H5": "1 O at 0.98 to 1.00 Å, facing 1 O at 1.63 to 1.73 Å (O–H···O 148 to 171°)", "C1": "2 O at 1.25 and 1.30 Å (121° apart) and 1 C at 1.48 Å", "C2, C6 and C7": "1 H at 1.08 Å and 2 C at 1.37 to 1.40 Å (C–C–C 119 to 120°)", "C3": "3 C (1 at 1.40, 1 at 1.41 and 1 at 1.48 Å)", "C4": "1 F at 1.36 Å and 2 C at 1.37 and 1.39 Å", "C5": "1 O at 1.36 Å and 2 C at 1.39 and 1.41 Å", "O1": "1 C at 1.25 Å and 1 Zn at 2.74 Å (C–O–Zn 75°)", "O2": "2 H at 0.98 and 0.99 Å (112° apart) and 1 Zn at 1.97 Å", "O3": "1 C at 1.30 Å and 1 Zn at 1.96 Å (C–O–Zn 110°)", "O4": "1 H at 1.00 Å and 1 C at 1.36 Å", "F": "1 C at 1.36 Å"}, "shortest_distances_of_other_pairs_Å": {"Zn–C": 2.7}, "lowest_mixture_of_other_formulas": [{"formula": "ZnF2·4H2O", "space_group": "Pca2_1", "share_of_atoms": 0.405, "formation_energy_eV_per_atom": -1.391, "structure_is_from": "the Materials Project"}, {"formula": "C", "share_of_atoms": 0.351}, {"formula": "H2O", "space_group": "R-3", "share_of_atoms": 0.162, "formation_energy_eV_per_atom": -1.067, "structure_is_from": "the Materials Project"}, {"formula": "CO2", "space_group": "Pa-3", "share_of_atoms": 0.081, "formation_energy_eV_per_atom": -1.384, "structure_is_from": "the Materials Project"}], "energy_above_that_mixture_meV_per_atom": 197}, "structure": {"cell": {"a": 15.206, "b": 5.202, "c": 17.397, "beta": 92.78}, "sites": [["Zn", "4e", 0, 0.0268, 0.25], ["H", "8f", 0.023, 0.2672, 0.5423], ["H", "8f", 0.0662, 0.3632, 0.8338], ["H", "8f", 0.146, 0.1837, 0.8048], ["H", "8f", 0.1656, 0.276, 0.3593], ["H", "8f", 0.1979, 0.2897, 0.2115], ["H", "8f", 0.2238, 0.4052, 0.9554], ["C", "8f", 0.0612, 0.376, 0.1511], ["C", "8f", 0.0905, 0.2567, 0.5647], ["C", "8f", 0.1224, 0.4342, 0.6199], ["C", "8f", 0.1465, 0.0707, 0.5397], ["C", "8f", 0.2109, 0.4198, 0.6469], ["C", "8f", 0.2341, 0.2714, 0.3796], ["C", "8f", 0.2336, 0.0518, 0.5667], ["O", "8f", 0.0189, 0.3764, 0.3678], ["O", "8f", 0.0826, 0.2186, 0.8007], ["O", "8f", 0.0941, 0.2132, 0.201], ["O", "8f", 0.2458, 0.4127, 0.1998], ["F", "8f", 0.1164, 0.1001, 0.9857]], "relaxed_in": "r²SCAN+rVV10", "before_relaxation": {"source": "a measured one from the Crystallography Open Database", "space_group": "C2/c", "cell": {"a": 15.31, "b": 5.471, "c": 17.774, "beta": 91.67}, "sites": [["Zn", "4e", 0, 0.0806, 0.25], ["H", "8f", 0.0339, 0.2376, 0.5543], ["H", "8f", 0.063, 0.271, 0.83], ["H", "8f", 0.1311, 0.132, 0.809], ["H", "8f", 0.1722, 0.2864, 0.3654], ["H", "8f", 0.212, 0.341, 0.206], ["H", "8f", 0.2276, 0.4225, 0.9505], ["C", "8f", 0.0632, 0.4151, 0.1562], ["C", "8f", 0.0932, 0.2334, 0.5715], ["C", "8f", 0.1245, 0.4055, 0.6235], ["C", "8f", 0.1486, 0.0584, 0.5455], ["C", "8f", 0.2132, 0.3969, 0.6463], ["C", "8f", 0.232, 0.282, 0.3813], ["C", "8f", 0.2355, 0.0467, 0.5683], ["O", "8f", 0.0172, 0.431, 0.3557], ["O", "8f", 0.077, 0.1489, 0.8053], ["O", "8f", 0.0962, 0.2481, 0.1996], ["O", "8f", 0.2489, 0.44, 0.1968], ["F", "8f", 0.1175, 0.1088, 0.9949]]}}, "measured": ["Measured at 150 K: a = 15.310 Å, b = 5.471 Å, c = 17.774 Å and β = 91.67° (Rishmawi et al., Acta Crystallographica E, 2009; COD 2221108). The relaxed volume is 7.6% smaller. In the measured cell, the relaxed fractional coordinates put the farthest atom 0.51 Å from its measured place."], "notes_on_the_results": {"notes": ["DFT reaches this structure both by itself and after a learned potential has taken the relaxation's first steps. No distortion of lower symmetry was looked for, except any that an order of spins or orbitals brings, so the crystal may be unstable against one.", "Its volume ends 8% smaller than in the measured structure from which it began. The calculation leaves out thermal and zero-point expansion.", "The strongest bonds, judged by their lengths, form separate ZnH₁₂C₁₄O₈F₂ groups, and the shortest contact between those is H–O at 1.66 Å. Between atoms other than H it is O–O at 2.62 Å.", "No moments survive from a start with parallel spins.", "The band gap is indirect, from a point near k = (1, 0.31, 0) to the zone-boundary point k = (0.5, 0.5, 0). The least direct gap lies at a point near k = (0, 0.4, 0). Here k is in the reciprocal axes of the conventional cell."]}, "run_times": {"relaxation_and_ground_state": ["The learned potential PET-MAD, first guess at the structure, which DFT may not use (74 atoms): 40 s on 4 vCPUs (Intel Xeon).", "r²SCAN+rVV10 single point, 2 runs (74 atoms, 15 k-points, spin-polarised): 13 to 19 s each on 16 vCPUs (Intel Xeon).", "r²SCAN+rVV10 relaxation, 5 runs (74 atoms): from 12 s (15 k-points, 2 steps) to 2.2 min (80 k-points, 2 steps) on 16 vCPUs (Intel Xeon), summing to 4.7 min.", "r²SCAN+rVV10 single point with band energies, 3 runs (74 atoms, 15 k-points): from 17 s (bands at 15 k-points) to 23 s (bands at 40 k-points) on 16 vCPUs (Intel Xeon), summing to 59 s.", "Together these used 1.7 vCPU-hours."]}}